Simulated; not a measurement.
{"formula": "In3Ga", "space_group": "Imm2", "property": "orbital make-up of the electronic states", "method": {"name": "r²SCAN, with Löwdin's projections of the states", "program": "our DFT code", "known_error": "In our tests on 61 crystals, our DFT code and VASP agreed within 0.05 eV on a centre and 1 point on a share nine times in ten, but another choice of orbitals often changes a share by 10 to 60% of itself, and typically moves a centre by 0.1 eV, or by 0.3 for an early metal's d and 0.7 for a metal's p."}, "notes": ["Our DFT code projects the states on free atoms' orbitals, made orthogonal by Löwdin's method, and our own script averages over energy, so counts and shares are approximate.", "A shell's centre is the mean energy of the middle 80% of its filled states, over all its element's atoms, and its marks are the means around their 10% and 90% points. Its count includes its share of the bonds, so a formally empty shell has one too.", "Energies are from the Fermi level, and states are counted down to −17 eV. A shell may have gaps between its marks, so its centre is a mean and needn't be a level. Weight in a distant band can pull a mark far out, and the centre too.", "Densities of states are of both spins, and are converged to about 5%, except beside narrow peaks and in dips. Those at the Fermi level are averaged over about 0.1 eV, so beside a steep edge they take in its tail.", "The rest of the states lies in shells that aren't named, such as most elements' outer s, or in no orbital, as between the atoms.", "These states are calculated without spin–orbit coupling, which would split In 5p."], "caution": "The crystal's structure or ground state is in some doubt; see the notes after the results.", "values": {"filled_shells": {"In 5s": {"electrons_per_atom": 1.3, "centre_eV": -4.49, "lower_mark_eV": -8.5, "upper_mark_eV": -1.0}, "In 5p": {"electrons_per_atom": 1.7, "centre_eV": -3.74, "lower_mark_eV": -8.2, "upper_mark_eV": -0.6}, "Ga 4s": {"electrons_per_atom": 1.4, "centre_eV": -5.21, "lower_mark_eV": -9.1, "upper_mark_eV": -1.3}, "Ga 4p": {"electrons_per_atom": 1.8, "centre_eV": -3.6, "lower_mark_eV": -7.9, "upper_mark_eV": -0.6}}, "states_at_the_fermi_level_per_eV_per_atom": 0.44, "mean_states_per_eV_per_atom_in_ranges_from_the_fermi_level": {"−1.5 to 0 eV": 0.43, "−0.3 to 0 eV": 0.43, "0 to 0.3 eV": 0.44, "0 to 1.5 eV": 0.47}, "shares_at_the_fermi_level_percent": {"In 5p": 51, "In 5s": 22, "Ga 4p": 19, "Ga 4s": 6, "the rest": 2}, "states_at_the_fermi_level_per_eV_per_atom_of_its_element": {"In 5s": 0.13, "In 5p": 0.3, "Ga 4s": 0.1, "Ga 4p": 0.33}}, "structure": {"cell": {"a": 3.385, "b": 10.252, "c": 5.684}, "sites": [["In", "2a", 0, 0, 0], ["In", "4d", 0, 0.2222, 0.3934], ["Ga", "2b", 0, 0.5, 0.0676]], "relaxed_in": "r²SCAN", "starting_structure": "a calculated one from the Alexandria database"}, "ground_state": {"method": "r²SCAN", "program": "our DFT code", "energy_above_hull_meV_per_atom": 86, "magnetic_order": "none"}, "notes_on_the_results": {"notes": ["Within 1.5 eV of the Fermi level the density of states, per eV and atom and averaged over about 0.1 eV, is highest (0.54) at +1.00 eV. Within 1.5 eV of the Fermi level it is lowest (0.40) at the lower end of that range.", "The remaining notes are on the crystal's structure and ground state.", "Started from a learned potential's guess instead, DFT relaxes the crystal into another form, with space group Immm and 25.15 Å³ per atom, which is 11 meV per atom lower.", "Another structure of this formula, one built by analogy with a form of TlIn₃, in space group P4/mmm, lies 11 meV per atom below the crystal."]}, "run_times": {"this_property": ["Our DFT code, r²SCAN single point with density of states (4 atoms, 11×11×11 k-mesh, 20×20×20 k-mesh for the density of states): 47 s on 16 vCPUs (Intel Xeon)."]}}